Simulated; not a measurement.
{"formula": "Rb2OsO3", "space_group": "P6_3/m", "property": "electric field gradients and quadrupole couplings", "method": {"name": "r²SCAN+rVV10", "program": "dft", "known_error": "These runs use the DFT code's usual PAW data, as the ground state did."}, "notes": ["The gradients are for atoms at rest. Vzz is the tensor's principal value of largest size. A coupling is the size of eQVzz/h, for the isotope's tabulated quadrupole moment Q (Stone, IAEA, INDC(NDS)-0833, 2021). A site's number counts its element's sites in the structure's order.", "Spin–orbit coupling is left out, which can move the gradients at and beside Os. In our tests it moved some heavy elements' by next to nothing, and Bi's in Bi₂Se₃ by over half.", "We haven't compared a gradient at Os with measurement, so the known error doesn't cover it.", "The gradients are those of the magnetic state, whose order, uneven filling of the orbitals or slight distortion can give a site a gradient or an asymmetry that the structure's symmetry forbids. Where it makes a site's atoms differ, the largest is given. An NQR line leaves out the hyperfine field of that order, which would split it.", "The gradient at Os depends on how its open d shell is filled, which spin–orbit coupling, left out here, can change. In our tests on four salts of Fe with nearly degenerate d orbitals, the splittings were mostly 1.6 to 3 times too large.", "The remaining notes are on the crystal's structure and ground state.", "Without a U, the gap in r²SCAN+rVV10 of a compound with moments on an open d shell can be several times too narrow.", "With spin–orbit coupling a gap in r²SCAN+rVV10 is usually too narrow, so it needn't be nearer the real one than the gap without.", "The magnetic orders were compared without spin–orbit coupling, which is strong on Os, and can change which is lowest.", "r²SCAN+rVV10 can choose the wrong magnetic order, or give one to a crystal that really has none."], "values": {"sites": {"Rb1": {"Vzz_1e21_V_per_m2": -2.1, "asymmetry": 0.0, "isotope": "87Rb", "quadrupole_coupling_size_MHz": 6.78, "highest_NQR_line_MHz": 3.39}, "Rb2": {"Vzz_1e21_V_per_m2": 2.43, "asymmetry": 0.0, "isotope": "87Rb", "quadrupole_coupling_size_MHz": 7.85, "highest_NQR_line_MHz": 3.93}, "Os": {"Vzz_1e21_V_per_m2": 7.26, "asymmetry": 0.0, "Vzz_axis": "along c", "isotope": "189Os", "quadrupole_coupling_size_MHz": 151, "highest_NQR_line_MHz": 75.5}, "O": {"Vzz_1e21_V_per_m2": 3.47, "asymmetry": 0.63, "isotope": "17O", "quadrupole_coupling_size_MHz": 2.14, "highest_NQR_line_MHz": 0.603}}}, "structure": {"cell": {"a": 6.592, "c": 7.493}, "sites": [["Rb", "2b", 0, 0, 0], ["Rb", "2c", "1/3", "2/3", 0.25], ["Os", "2d", "2/3", "1/3", 0.25], ["O", "6h", 0.365, 0.1144, 0.25]], "relaxed_in": "r²SCAN+rVV10", "starting_structure": "a calculated one, made by putting other elements into a structure from the Materials Project or the Crystallography Open Database and relaxing it with the learned potential PET-OMat"}, "ground_state": {"method": "r²SCAN+rVV10", "program": "dft", "energy_above_hull_meV_per_atom": 64, "magnetic_order": "antiferromagnetic"}, "notes_on_the_results": {"notes": ["By Löwdin's projections in the DFT code, Os's d orbitals hold 6.06 electrons, and dxy + dx²−y² − (dxz + dyz)/2 − dz² is −1.08, with z along the axis of Vzz. These counts move charge from anions to cations, so they compare only between sites with like neighbours, and to about 0.03 electron. A positive imbalance makes Vzz more positive, but uneven p orbitals, which aren't counted, often outweigh it."]}, "run_times": {"this_property": ["r²SCAN+rVV10 single point with electric field gradients (12 atoms, 180 k-points, spin-polarised): 2.4 min on 4 vCPUs (Intel Xeon).", "r²SCAN+rVV10 single point (12 atoms, 180 k-points, spin-polarised): 32 s on 16 vCPUs (Intel Xeon).", "Together these used 18 vCPU-minutes."]}}